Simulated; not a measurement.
{"formula": "CaSi(PO4)2", "space_group": "C2/m", "property": "effective masses", "method": {"name": "r²SCAN without spin–orbit coupling or phonons, as the bare bands' conductivity masses, averaged over each edge's carriers at 300 K", "program": "The DFT code and BoltzTraP2 26.3.1", "known_error": "In our tests against HSE06 with spin–orbit coupling, r²SCAN's mean masses were 8% off for the electrons of 12 semiconductors and 13% off for the holes of nine, which were mostly too light."}, "notes": ["A carrier's mass is the harmonic mean over directions.", "The distance to the next band is the least at one k-point, among the states within 0.1 eV of the edge.", "Coordinates of k are in the reciprocal axes of the conventional cell.", "The remaining notes are on the crystal's structure and ground state.", "The gap in r²SCAN is typically 20 to 30% too narrow, by our tests."], "structure": {"cell": {"a": 7.652, "b": 4.995, "c": 6.903, "beta": 93.08}, "sites": [["Ca", "2a", 0, 0, 0], ["Si", "2c", 0, 0, 0.5], ["P", "4i", 0.3628, 0, 0.7119], ["O", "4i", 0.2223, 0, 0.5475], ["O", "4i", 0.3015, 0, 0.9148], ["O", "8j", 0.0217, 0.2465, 0.313]], "relaxed_in": "r²SCAN", "starting_structure": "a calculated one from the Open Quantum Materials Database"}, "values": {"electron_mass_mₑ": 0.54, "electron_masses_by_direction_mₑ": {"along b": 0.51, "at 3° from the normal to the ab plane": 0.52, "at 3° from a": 0.61}, "electron_density_of_states_mass_mₑ": 0.54, "effective_density_of_conduction_states_at_300_K_per_cm3": 9.9e+18, "conduction_bottom_at": "Γ", "distance_to_the_next_conduction_band_eV": 0.9, "hole_mass_mₑ": 1.8, "hole_masses_by_direction_mₑ": {"at 10° from [101]": 33, "across that direction": 1.2}, "hole_density_of_states_mass_mₑ": 3.3, "effective_density_of_valence_states_at_300_K_per_cm3": 1.5e+20, "valence_top_at": "zone-boundary point k = (1, 0, 0)", "distance_to_the_next_valence_band_eV": 0.31}, "ground_state": {"method": "r²SCAN", "program": "dft", "energy_above_hull_meV_per_atom": 17, "magnetic_order": "none"}, "run_times": {"this_property": ["r²SCAN single point with band energies (12 atoms, 75 k-points, bands at 115 k-points): 19 s on 4 vCPUs (AMD EPYC).", "r²SCAN single point with band energies, 4 runs (12 atoms, 75 k-points): from 7 s to 12 s (both of those: bands at 320 k-points) on 16 vCPUs (AMD EPYC), summing to 40 s.", "BoltzTraP2, band interpolation and Boltzmann transport (12 atoms, 3 bands, 624 irreducible k-points): 8 s on 4 vCPUs (Intel Xeon).", "Together these used 12 vCPU-minutes."]}}